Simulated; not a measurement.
{"formula": "AgZn2Al", "space_group": "Pmmm", "property": "Bader charges", "method": {"name": "r²SCAN, with Bader's analysis of the density", "program": "our DFT code", "known_error": "In our tests on over 100 crystals, our DFT code's and VASP's mean charges of an element differed by 0.01 e in the median, and by about 0.3 e at most, in perchlorates, where our DFT code's match a calculation with all the electrons."}, "notes": ["A Bader charge is not an oxidation state: in a salt it's usually smaller, and in an alloy it also counts how the atoms share the space.", "Our own script averages the atoms' charges, and gives any maximum of the density on a bond between two like atoms of a non-metal or metalloid to those atoms.", "Electrons between the atoms, as in an electride, count as an atom's unless the density has a maximum there."], "structure": {"cell": {"a": 2.97, "b": 3.855, "c": 5.365}, "sites": [["Ag", "1a", 0, 0, 0], ["Zn", "2t", 0.5, 0.5, 0.2553], ["Al", "1c", 0, 0, 0.5]], "relaxed_in": "r²SCAN", "starting_structure": "a calculated one from the Alexandria database"}, "values": {"mean_charges_e": {"Ag": -0.56, "Zn": -0.15, "Al": 0.85}, "mean_basin_volumes_Å3": {"Ag": 18.9, "Zn": 15.2, "Al": 12.1}}, "ground_state": {"method": "r²SCAN", "program": "our DFT code", "energy_above_hull_meV_per_atom": 38, "magnetic_order": "none"}, "run_times": {"this_property": ["Our DFT code, r²SCAN single point with Bader charges (4 atoms, 3,456 k-points): 36 s on 4 vCPUs (Intel Xeon)."]}}